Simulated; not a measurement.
{"formula": "PdS2", "space_group": "Pnnm", "property": "electric field gradients and quadrupole couplings", "method": {"name": "r²SCAN", "program": "dft", "known_error": "In our tests on 74 crystals, 83 quadrupole couplings of various elements lay typically 10% from the measured ones, and within 25% four times in five, though small ones can be far off."}, "notes": ["The gradients are for atoms at rest. Vzz is the tensor's principal value of largest size. A coupling is the size of eQVzz/h, for the isotope's tabulated quadrupole moment Q (Stone, IAEA, INDC(NDS)-0833, 2021)."], "caution": "The crystal's structure or ground state is in some doubt; see the notes after the results.", "values": {"sites": {"Pd": {"Vzz_1e21_V_per_m2": null}, "S": {"Vzz_1e21_V_per_m2": 15.4, "asymmetry": 0.13, "Vzz_axis": "towards a neighbouring S", "isotope": "33S", "quadrupole_coupling_size_MHz": 25.8, "highest_NQR_line_MHz": 12.9}}}, "structure": {"cell": {"a": 4.827, "b": 5.752, "c": 3.841}, "sites": [["Pd", "2a", 0, 0, 0], ["S", "4g", 0.1715, 0.3977, 0]], "relaxed_in": "r²SCAN", "starting_structure": "a calculated one from the Open Quantum Materials Database"}, "ground_state": {"method": "r²SCAN", "program": "dft", "energy_above_hull_meV_per_atom": 87, "magnetic_order": "none"}, "notes_on_the_results": {"notes": ["In 10²¹ V/m², Vzz comes out as +3.58 (asymmetry 0.01) at Pd. That isn't given as a value, since it's what is left of large parts that cancel, on which our codes have disagreed.", "Among the atoms of S, Vzz lies along 2 different directions.", "By Löwdin's projections, S's p orbital along the axis of Vzz holds 1.10 electrons, and the two across it 1.59 each on average. These counts move charge from anions to cations, so they compare only between sites with like neighbours, and to about 0.03 electron. In our tests such counts followed large changes of a gradient, but not always those of about 10%.", "The remaining notes are on the crystal's structure and ground state.", "The crystal lies 87 meV per atom above another structure of this formula, a measured one (COD 2310589) in space group Pbca."]}, "run_times": {"this_property": ["r²SCAN single point with electric field gradients (6 atoms, 3,600 k-points): 27 s on 16 vCPUs (Intel Xeon).", "r²SCAN single point with electric field gradients (6 atoms, 1,728 k-points): 25 s on 4 vCPUs (Intel Xeon).", "r²SCAN single point (6 atoms, 756 k-points): 12 s on 4 vCPUs (Intel Xeon).", "Together these used 9.7 vCPU-minutes."]}}